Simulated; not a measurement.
{"formula": "Mn5Si2", "space_group": "P4_12_12", "property": "magnetic ground state among collinear orders", "method": {"name": "r²SCAN", "program": "dft", "known_error": "On metals of V to Ni other than oxides and halides in our tests, it told rightly whether a magnet has a net moment or is an antiferromagnet in 82 of 96, made strong magnets' net moments 14% too large on average, and gave moments to 13 of 22 that have no magnetic order. Its competing phases and elements may have used one too. Put on one zero, their energies agreed within 0.13 meV per atom in nine of ten, but about one magnetic run in fifty ended in another state."}, "notes": ["The moments are spins alone, and a site's is that within a sphere whose radius is about 0.4 of its atom's shortest bond.", "A label such as Mn1 counts that element's sites, in the structure's order.", "Moments that are too large can reverse the polarisation's sign, as they do in iron.", "In our tests r²SCAN made most magnetic metals' net moments too large, a few by over half. A weak moment can be several times too large, and even a large one may not be real.", "r²SCAN's large moments on Mn made several metals' volumes over 5% too large in our tests."], "caution": "Some of these results are doubtful; see the notes after them.", "values": {"magnetic_order": "ferrimagnetic", "kind_of_order_is_decided_in_this_method": false, "net_moment_μB_per_formula_unit": 0.99, "magnetisation_T": 0.13, "site_moments_μB": {"Mn1": 3.28, "Mn2": 3.0, "Mn3": [-2.7, -2.82], "Mn4": [2.46, -1.36], "Mn5": [3.27, -3.12], "Mn6": [3.56, -3.53], "Si2": [0.03, -0.03]}, "spin_polarisation_at_fermi_level_percent": -5, "list_of_orders": [{"order": "the ground state's order (spins opposed in all of the Mn4–Mn4 pairs at 2.28 Å, half of the Mn3–Mn4 pairs at 2.53 Å, none of the Mn3–Mn3 pairs at 2.57 Å and half of the Mn2–Mn4 pairs at 2.58 Å)", "energy_meV_per_magnetic_atom": -97}, {"order": "spins opposed in all of the Mn4–Mn4 pairs at 2.28 Å, 3/4 of the Mn3–Mn4 pairs at 2.53 Å, 1/4 of the Mn3–Mn3 pairs at 2.57 Å and half of the Mn2–Mn4 pairs at 2.58 Å", "energy_meV_per_magnetic_atom": -75}, {"order": "spins opposed in half of the Mn4–Mn4 pairs at 2.28 Å, 1/4 of the Mn3–Mn4 pairs at 2.53 Å, 3/4 of the Mn3–Mn3 pairs at 2.57 Å and 3/4 of the Mn2–Mn4 pairs at 2.58 Å", "energy_meV_per_magnetic_atom": -66}, {"order": "parallel spins", "energy_meV_per_magnetic_atom": 0}]}, "structure": {"cell": {"a": 8.961, "c": 8.917}, "sites": [["Mn", "4a", 0.05, 0.05, 0], ["Mn", "4a", 0.3569, 0.3569, 0], ["Mn", "8b", 0.0112, 0.6008, 0.829], ["Mn", "8b", 0.0468, 0.1256, 0.2873], ["Mn", "8b", 0.0783, 0.315, 0.8334], ["Mn", "8b", 0.1766, 0.7752, 0.601], ["Si", "8b", 0.029, 0.2306, 0.542], ["Si", "8b", 0.1069, 0.3076, 0.1066]], "relaxed_in": "r²SCAN", "starting_structure": "a measured one from the Crystallography Open Database"}, "ground_state": {"method": "r²SCAN", "program": "dft", "energy_above_hull_meV_per_atom": 74}, "notes_on_the_results": {"notes": ["By their coarse meshes of k-points, the list's energies can be several meV off.", "The polarisation is averaged over about 0.1 eV, and is negative since it favours the minority spin.", "The magnetic order is undecided, since the lowest states are too close to rank with confidence. One of them has opposed spins and no net moment, and the values are for another. Spins are opposed in all of the Mn4–Mn4 pairs at 2.28 Å and in half of the Mn3–Mn4 pairs at 2.53 Å.", "This is the lowest state found from 103 collinear starts. The list's distances and energies, per Mn, are from rougher runs with fewer k-points, on one structure close to the final one. With the two compared states relaxed and with the full k-points, this state lies 72 meV per Mn below the state that parallel spins led to. Some spins of a parallel start turned over by themselves, so there is no relaxed parallel state to compare with. The list leaves out further states, from −52 up.", "By our own fit to the orders' energies, the couplings compete. So a non-collinear order, which this search leaves out, is likely to be lower.", "In its magnetic order, a distortion shifts atoms by up to 0.06 Å, which is averaged out in the structure that is given."]}}